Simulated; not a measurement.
{"formula": "CuGaSeS", "space_group": "Cc", "property": "surface energy and band edges", "of": {"face": "(1 1 -1)", "terminations": ["S, with Ga at 0.54 Å beneath it as cut", "Cu, with S at 0.60 Å and Cu at 1.07 Å beneath it as cut"]}, "method": {"name": "r²SCAN on a slab, with HSE06 for the band edges that are marked so", "program": "dft", "known_error": "In our tests on ten faces, ionisation energies were on average 0.4 eV off in HSE06 and 0.8 in r²SCAN, and up to 1.1 and 1.7 too low (MgO), and seven faces' affinities 0.3 and 0.4 eV off on average, and up to 0.9 and 1.2; the surface energy is untested."}, "notes": ["The cut breaks 6.0 Cu–S (2.27 to 2.28 Å), 3.0 Cu–Se (2.43 Å) and 3.0 Ga–S (2.31 Å) bonds per nm², for the two new faces together.", "The slab's two sides differ, so its energy and stress are their means, and any pair of numbers is in the order of the terminations.", "The slab is bare and stoichiometric. A learned potential (PET-OMat) chose its cut and starting positions, from which r²SCAN relaxed it, with its middle held. A reconstruction may have been missed.", "The remaining notes are on the crystal's structure and ground state.", "r²SCAN puts Cu's and Ag's filled d levels too high, so such a compound's gap is typically 0.6 to 1.1 eV too narrow, and can close."], "caution": "Some of these results are doubtful; see the notes after them.", "values": {"mean_surface_energy_J_per_m2": 0.54, "ionisation_energy_eV": [5.3, 5.07], "electron_affinity_eV": [4.39, 4.16], "ionisation_energy_hse06_eV": [5.89, 5.63], "electron_affinity_hse06_eV": [4.15, 3.9], "mean_tensile_surface_stress_averaged_over_directions_N_per_m": -0.3, "outer_atoms_move_out_from_slab_middle_A": [{"S": -0.08}, {"Cu": -0.82}]}, "structure": {"cell": {"a": 7.725, "b": 7.727, "c": 6.614, "beta": 125.33}, "sites": [["Cu", "4a", 0, 0.1403, 0], ["Ga", "4a", 0.0201, 0.3806, 0.5007], ["Se", "4a", 0.1366, 0.1216, 0.7502], ["S", "4a", 0.139, 0.3764, 0.2509]], "relaxed_in": "r²SCAN", "starting_structure": "a calculated one from the Open Quantum Materials Database", "slab": {"atoms": 40, "thickness_A": 24.3, "surface_cell": {"a": 5.46, "b": 6.64, "gamma": 114.1}}}, "ground_state": {"method": "r²SCAN", "program": "dft", "energy_above_hull_meV_per_atom": 5, "magnetic_order": "none"}, "notes_on_the_results": {"notes": ["Relaxing moves Cu atoms by up to 1.0 Å, so the values are of a face that has rearranged, and may no longer end as it was cut.", "Another cut of this face gives 0.49 J/m², as the mean of its two sides."]}, "run_times": {"this_property": ["The learned potential PET-OMat, first guess at the structure, which DFT may not use (8 atoms): 7 s on 4 vCPUs (Intel Xeon).", "The learned potential PET-OMat, screening and relaxations of candidate slabs, 3 runs (at most 128 atoms): from 55 s (1 face) to 4.8 min (14 faces) on 16 vCPUs (AMD EPYC), summing to 6.8 min.", "r²SCAN relaxation in a fixed cell, 10 runs (cell with vacuum): from 19 s (24 atoms, 20 k-points, 4 steps) to 88 s (40 atoms, 20 k-points, 5 steps) on 16 vCPUs, summing to 7.1 min.", "r²SCAN single point, 13 runs (cell with vacuum): from 18 s (24 atoms, 25 k-points) to 92 s (40 atoms, 30 k-points) on 16 vCPUs, summing to 7.9 min.", "r²SCAN single point, 8 runs: from 29 s (24 atoms, 9 k-points, cell with vacuum) to 73 s (8 atoms, 210 k-points) on 4 vCPUs (Intel Xeon), summing to 6.7 min.", "r²SCAN single point with band energies, 5 runs (40 atoms, cell with vacuum): from 55 s (25 k-points, bands at 20 k-points) to 1.9 min (30 k-points, bands at 29 k-points) on 16 vCPUs, summing to 6.6 min.", "r²SCAN single point with band energies, 2 runs (8 atoms, bands at 1 k-point): 18 s (100 k-points) and 20 s (128 k-points) on 4 vCPUs (Intel Xeon).", "HSE06 single point (8 atoms, 100 k-points): 23 s on 16 vCPUs (AMD EPYC).", "HSE06 single point, 5 runs (24 atoms, 9 k-points, cell with vacuum): 36 to 49 s each on 16 vCPUs (AMD EPYC), summing to 3.5 min.", "Together these used 9.1 vCPU-hours.", "These runs were for 5 cuts of its faces together."]}}